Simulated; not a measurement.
{"formula": "V3Al", "space_group": "P4/mmm", "property": "optical response and colour of a metal", "method": {"name": "r²SCAN", "program": "dft", "known_error": "In our tests on 21 metals, its reflectance near 633 nm missed the measured one by 4 percentage points in the median, but by 19 to 28 in copper, TiN and AuAl₂, and in an earlier test by 38 in VN."}, "notes": ["The spectrum is that of independent particles, without local fields or spin–orbit coupling. The free electrons' damping isn't calculated, but taken as 0.1 eV. The transitions between bands are smeared by 0.1 eV, and their lifetimes, which would smooth peaks and dips, are left out.", "A reflectance is a flat surface's at normal incidence, and the colour is that of its mirror reflection in daylight. They and ε are means over polarisations. The film is free-standing and has that mean ε, and the sunlight is AM1.5G. The sphere is far smaller than the wavelength, and a value for a range is a mean over photon energy. The dip is the lowest clear local minimum from 390 to 750 nm, and its place is only rough.", "These are the figures of the magnetic order that is given, and can change much with that order. The plasma energy and colour can be far off if the moments are false.", "The lowest plasmon is taken as the first energy at which ε₁ rises through zero with an ε₂ under 2, or under 5 if that zero is sharp. The strongest peak of energy loss can lie far higher. Over 8 eV ε₁ often grazes zero, so the plasmon can be many eV wide, and another zero could have counted. Its energy hasn't been tested against measurement.", "The remaining notes are on the crystal's structure and ground state.", "r²SCAN can give a metal moments that are too large, or that the real one lacks, and can choose the wrong order.", "r²SCAN's large moments on V made several metals' volumes over 5% too large in our tests."], "caution": "The crystal's structure or ground state is in some doubt; see the notes after the results.", "values": {"unscreened_plasma_energy_of_free_electrons_eV": 2.76, "least_unscreened_plasma_energy_over_polarisations_eV": 1.49, "polarisation_of_plasmon_and_onset": "across c", "lowest_plasmon_eV": 17.72, "interband_onset_eV": null, "reflectance_percent": {"450 nm": 48, "550 nm": 53, "633 nm": 55, "650 nm": 56}, "permittivity_at_633_nm": {"ε1": 3.6, "ε2": 26}, "dip_in_reflectance": {"wavelength_nm": 440, "reflectance_percent": 48}, "interband_ε2": {"0.5 eV": 30, "0.75 eV": 34, "1 eV": 32, "1.25 eV": 32, "1.5 eV": 38, "2 eV": 26, "3 eV": 20, "5 eV": 8.7}, "colour_CIELAB": {"L*": 78, "a*": 0, "b*": 4, "C*": 4}, "sunlight_absorbed_by_an_opaque_piece_percent": 44, "daylight_through_a_10_nm_film_percent": 19, "width_of_hyperbolic_range_eV": 0.0, "absorption_of_a_small_sphere_in_water_um2_per_um3": {"400 to 700 nm": 11, "700 to 1350 nm": 3.3}, "mean_interband_ε2_from_800_to_2500_nm": 33}, "structure": {"cell": {"a": 3.078, "c": 5.985}, "sites": [["V", "1a", 0, 0, 0], ["V", "2h", 0.5, 0.5, 0.2296], ["Al", "1b", 0, 0, 0.5]], "relaxed_in": "r²SCAN", "starting_structure": "a guess, made by putting other elements into another crystal's structure, and relaxing or resizing it with learned potentials"}, "ground_state": {"method": "r²SCAN", "program": "dft", "energy_above_hull_meV_per_atom": 47, "magnetic_order": "antiferromagnetic"}, "notes_on_the_results": {"notes": ["The free electrons' plasma energy is 2.76 eV (3.2 across c and 1.5 along c). The plasmon is given for light polarised across c, where the crystal conducts best. That polarisation's ε₁ first rises through zero at 0.50 eV, but with an ε₂ of 35 that is too damped to count as a plasmon. The lowest zero that is sharp, or has little loss, is the plasmon at 17.72 eV.", "Up to 8 eV, the mean ε₂ of the transitions between bands has local peaks of 39 at 1.6 eV, 23 at 3.4 eV and 9.1 at 7.0 eV. For light polarised across c, the ε₂ of the transitions between bands is already over 1 at 0.3 eV, the lowest energy that is looked at, so no onset is given. A clear window, in which it stays under 1 just above the plasmon, is looked for only where the plasmon lies under 5 eV.", "At 633 nm, depending on the polarisation, it reflects 53% across c and 60% along c, a contrast of 7 points.", "The absorption of a small sphere of it in water has no strong, clear peak between 0.5 and 5 eV, but rises to 58 μm² per μm³ by 5 eV. The sphere's plasmon needs ε₁ near −3.5 and a small ε₂.", "From 6.51 eV to 6.88 eV, ε₁ is negative for one polarisation and positive for another, and that is the widest of several such stretches. But to count as hyperbolic it has to be larger in size than ε₂ in both, and no such range is 0.05 eV wide. Within that stretch it comes nearest at 6.77 eV, where ε is 0.37 + 7.6i across c and −0.31 + 6.2i along c.", "The remaining notes are on the crystal's structure and ground state.", "The crystal lies 47 meV per atom above another structure of this formula, one from our own calculations in space group Fm-3m."]}, "run_times": {"this_property": ["r²SCAN single point with independent-particle optics (8 atoms, 768 k-points, 384-point k-mesh for the optics, 109 bands, k·p interpolation between the k-points, spin-polarised): 2.2 min on 4 vCPUs (AMD EPYC)."]}}